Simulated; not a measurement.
{"series": "Responses to fields and strains: GaN with 16 Y on cation sites, in a cell of 48 formula units, as a film", "what_changes": "the strain", "about": "These values are gathered from the members' own records, and the series may have further members that aren't given here. A pair of members is compared in the methods that have both. The methods disagree on it if two put it in opposite orders, each by more than any stated margin, and it's otherwise too close to tell if one is within that margin. Signs are counted likewise. A percentage is null where the mean size is within the margin. Agreement between methods doesn't show that they're right.", "quantities": [{"quantity": "the wurtzite phase's static permittivity along c", "methods_and_checks": ["DFT, for one domain at 0 K, from structures that the learned potential PET-MAD proposed. Each functional has its own relaxations. Against measurements, the static permittivity of stress-free cells in r²SCAN+rVV10 had errors of +0 to +1% (2 values) in GaN."], "members": [{"member": "-3%", "r²SCAN+rVV10": 13.32, "r²SCAN": 13.4, "PBEsol": 14.0, "LDA": 13.61}, {"member": "-2%", "r²SCAN+rVV10": 13.65, "r²SCAN": 13.74, "PBEsol": 14.35, "LDA": 13.93}, {"member": "-1%", "r²SCAN+rVV10": 14.26, "r²SCAN": 14.36, "PBEsol": 14.99, "LDA": 14.54}, {"member": "0%", "r²SCAN+rVV10": 15.05, "r²SCAN": 15.17, "PBEsol": 15.86, "LDA": 15.36}, {"member": "1%", "r²SCAN+rVV10": 15.82, "r²SCAN": 16.0, "PBEsol": 16.78, "LDA": 16.19}, {"member": "2%", "r²SCAN+rVV10": 16.42, "r²SCAN": 16.66, "PBEsol": 17.56, "LDA": 16.87}, {"member": "3%", "r²SCAN+rVV10": 16.81, "r²SCAN": 17.06, "PBEsol": 18.13, "LDA": 17.39}], "agreement": {"margin": 0.05, "all methods": {"on_each_member's_sign": {"agree": 7, "disagree": 0}, "on_each_pair's_order": {"agree": 21, "disagree": 0}}, "r²SCAN against r²SCAN+rVV10": {"on_each_member's_sign": {"agree": 7, "disagree": 0}, "on_each_pair's_order": {"agree": 21, "disagree": 0}, "mean_difference": 0.151, "mean_absolute_difference_as_percent_of_the_mean_size": 1.0, "mean_absolute_difference_in_changes_between_members_as_percent_of_their_mean_size": 5.1}, "PBEsol against r²SCAN+rVV10": {"on_each_member's_sign": {"agree": 7, "disagree": 0}, "on_each_pair's_order": {"agree": 21, "disagree": 0}, "mean_difference": 0.906, "mean_absolute_difference_as_percent_of_the_mean_size": 6.0, "mean_absolute_difference_in_changes_between_members_as_percent_of_their_mean_size": 17.2}, "LDA against r²SCAN+rVV10": {"on_each_member's_sign": {"agree": 7, "disagree": 0}, "on_each_pair's_order": {"agree": 21, "disagree": 0}, "mean_difference": 0.366, "mean_absolute_difference_as_percent_of_the_mean_size": 2.4, "mean_absolute_difference_in_changes_between_members_as_percent_of_their_mean_size": 7.5}}}, {"quantity": "the wurtzite phase's e33, in C/m²", "methods_and_checks": ["DFT, for one domain at 0 K, from structures that the learned potential PET-MAD proposed. Each functional has its own relaxations. This quantity wasn't checked against measurements in GaN."], "members": [{"member": "-3%", "r²SCAN+rVV10": 1.0, "r²SCAN": 0.94, "PBEsol": 1.0, "LDA": 1.04}, {"member": "-2%", "r²SCAN+rVV10": 1.32, "r²SCAN": 1.25, "PBEsol": 1.31, "LDA": 1.38}, {"member": "-1%", "r²SCAN+rVV10": 1.63, "r²SCAN": 1.56, "PBEsol": 1.63, "LDA": 1.71}, {"member": "0%", "r²SCAN+rVV10": 1.88, "r²SCAN": 1.81, "PBEsol": 1.91, "LDA": 1.99}, {"member": "1%", "r²SCAN+rVV10": 2.04, "r²SCAN": 1.98, "PBEsol": 2.11, "LDA": 2.17}, {"member": "2%", "r²SCAN+rVV10": 2.15, "r²SCAN": 2.1, "PBEsol": 2.24, "LDA": 2.29}, {"member": "3%", "r²SCAN+rVV10": 2.22, "r²SCAN": 2.18, "PBEsol": 2.33, "LDA": 2.38}], "agreement": {"margin": 0.015, "all methods": {"on_each_member's_sign": {"agree": 7, "disagree": 0}, "on_each_pair's_order": {"agree": 21, "disagree": 0}}, "r²SCAN against r²SCAN+rVV10": {"on_each_member's_sign": {"agree": 7, "disagree": 0}, "on_each_pair's_order": {"agree": 21, "disagree": 0}, "mean_difference": -0.06, "mean_absolute_difference_as_percent_of_the_mean_size": 3.4, "mean_absolute_difference_in_changes_between_members_as_percent_of_their_mean_size": 2.4}, "PBEsol against r²SCAN+rVV10": {"on_each_member's_sign": {"agree": 7, "disagree": 0}, "on_each_pair's_order": {"agree": 21, "disagree": 0}, "mean_difference": 0.0414, "mean_absolute_difference_as_percent_of_the_mean_size": 2.5, "mean_absolute_difference_in_changes_between_members_as_percent_of_their_mean_size": 10.6}, "LDA against r²SCAN+rVV10": {"on_each_member's_sign": {"agree": 7, "disagree": 0}, "on_each_pair's_order": {"agree": 21, "disagree": 0}, "mean_difference": 0.103, "mean_absolute_difference_as_percent_of_the_mean_size": 5.9, "mean_absolute_difference_in_changes_between_members_as_percent_of_their_mean_size": 9.9}}}, {"quantity": "the wurtzite phase's d33 with its plane clamped, in pm/V", "methods_and_checks": ["DFT, for one domain at 0 K, from structures that the learned potential PET-MAD proposed. Each functional has its own relaxations. This quantity wasn't checked against measurements in GaN."], "members": [{"member": "-3%", "r²SCAN+rVV10": 3.76, "r²SCAN": 3.59, "PBEsol": 3.95, "LDA": 3.87}, {"member": "-2%", "r²SCAN+rVV10": 5.39, "r²SCAN": 5.15, "PBEsol": 5.65, "LDA": 5.58}, {"member": "-1%", "r²SCAN+rVV10": 7.17, "r²SCAN": 6.88, "PBEsol": 7.61, "LDA": 7.53}, {"member": "0%", "r²SCAN+rVV10": 8.72, "r²SCAN": 8.46, "PBEsol": 9.48, "LDA": 9.28}, {"member": "1%", "r²SCAN+rVV10": 9.82, "r²SCAN": 9.65, "PBEsol": 10.9, "LDA": 10.51}, {"member": "2%", "r²SCAN+rVV10": 10.59, "r²SCAN": 10.49, "PBEsol": 11.91, "LDA": 11.37}, {"member": "3%", "r²SCAN+rVV10": 11.21, "r²SCAN": 11.13, "PBEsol": 12.72, "LDA": 12.06}], "agreement": {"margin": 0.05, "all methods": {"on_each_member's_sign": {"agree": 7, "disagree": 0}, "on_each_pair's_order": {"agree": 21, "disagree": 0}}, "r²SCAN against r²SCAN+rVV10": {"on_each_member's_sign": {"agree": 7, "disagree": 0}, "on_each_pair's_order": {"agree": 21, "disagree": 0}, "mean_difference": -0.187, "mean_absolute_difference_as_percent_of_the_mean_size": 2.3, "mean_absolute_difference_in_changes_between_members_as_percent_of_their_mean_size": 2.9}, "PBEsol against r²SCAN+rVV10": {"on_each_member's_sign": {"agree": 7, "disagree": 0}, "on_each_pair's_order": {"agree": 21, "disagree": 0}, "mean_difference": 0.794, "mean_absolute_difference_as_percent_of_the_mean_size": 9.8, "mean_absolute_difference_in_changes_between_members_as_percent_of_their_mean_size": 19.0}, "LDA against r²SCAN+rVV10": {"on_each_member's_sign": {"agree": 7, "disagree": 0}, "on_each_pair's_order": {"agree": 21, "disagree": 0}, "mean_difference": 0.506, "mean_absolute_difference_as_percent_of_the_mean_size": 6.2, "mean_absolute_difference_in_changes_between_members_as_percent_of_their_mean_size": 10.5}}}, {"quantity": "the wurtzite phase's thickness coupling kt², in %", "methods_and_checks": ["DFT, for one domain at 0 K, from structures that the learned potential PET-MAD proposed. Each functional has its own relaxations. This quantity wasn't checked against measurements in GaN."], "members": [{"member": "-3%", "r²SCAN+rVV10": 3.1, "r²SCAN": 2.8, "PBEsol": 3.1, "LDA": 3.2}, {"member": "-2%", "r²SCAN+rVV10": 5.6, "r²SCAN": 5.0, "PBEsol": 5.5, "LDA": 5.9}, {"member": "-1%", "r²SCAN+rVV10": 8.5, "r²SCAN": 7.8, "PBEsol": 8.6, "LDA": 9.1}, {"member": "0%", "r²SCAN+rVV10": 11.0, "r²SCAN": 10.2, "PBEsol": 11.4, "LDA": 11.9}, {"member": "1%", "r²SCAN+rVV10": 12.5, "r²SCAN": 11.9, "PBEsol": 13.4, "LDA": 13.7}, {"member": "2%", "r²SCAN+rVV10": 13.5, "r²SCAN": 13.0, "PBEsol": 14.6, "LDA": 14.8}, {"member": "3%", "r²SCAN+rVV10": 14.3, "r²SCAN": 13.8, "PBEsol": 15.6, "LDA": 15.7}], "agreement": {"margin": 0.15, "all methods": {"on_each_member's_sign": {"agree": 7, "disagree": 0}, "on_each_pair's_order": {"agree": 21, "disagree": 0}}, "r²SCAN against r²SCAN+rVV10": {"on_each_member's_sign": {"agree": 7, "disagree": 0}, "on_each_pair's_order": {"agree": 21, "disagree": 0}, "mean_difference": -0.571, "mean_absolute_difference_as_percent_of_the_mean_size": 5.8, "mean_absolute_difference_in_changes_between_members_as_percent_of_their_mean_size": 3.7}, "PBEsol against r²SCAN+rVV10": {"on_each_member's_sign": {"agree": 7, "disagree": 0}, "on_each_pair's_order": {"agree": 21, "disagree": 0}, "mean_difference": 0.529, "mean_absolute_difference_as_percent_of_the_mean_size": 5.7, "mean_absolute_difference_in_changes_between_members_as_percent_of_their_mean_size": 13.5}, "LDA against r²SCAN+rVV10": {"on_each_member's_sign": {"agree": 7, "disagree": 0}, "on_each_pair's_order": {"agree": 21, "disagree": 0}, "mean_difference": 0.829, "mean_absolute_difference_as_percent_of_the_mean_size": 8.5, "mean_absolute_difference_in_changes_between_members_as_percent_of_their_mean_size": 12.2}}}, {"quantity": "the wurtzite phase's C33, in GPa", "methods_and_checks": ["DFT, for one domain at 0 K, from structures that the learned potential PET-MAD proposed. Each functional has its own relaxations. Against measurements, the stiffness of stress-free cells in r²SCAN+rVV10 had errors of −2 to +5% (5 values) in GaN."], "members": [{"member": "-3%", "r²SCAN+rVV10": 267.0, "r²SCAN": 263.0, "PBEsol": 252.0, "LDA": 270.0}, {"member": "-2%", "r²SCAN+rVV10": 246.0, "r²SCAN": 243.0, "PBEsol": 232.0, "LDA": 247.0}, {"member": "-1%", "r²SCAN+rVV10": 228.0, "r²SCAN": 226.0, "PBEsol": 215.0, "LDA": 228.0}, {"member": "0%", "r²SCAN+rVV10": 216.0, "r²SCAN": 214.0, "PBEsol": 202.0, "LDA": 214.0}, {"member": "1%", "r²SCAN+rVV10": 208.0, "r²SCAN": 206.0, "PBEsol": 193.0, "LDA": 206.0}, {"member": "2%", "r²SCAN+rVV10": 203.0, "r²SCAN": 200.0, "PBEsol": 188.0, "LDA": 201.0}, {"member": "3%", "r²SCAN+rVV10": 198.0, "r²SCAN": 195.0, "PBEsol": 183.0, "LDA": 197.0}], "agreement": {"margin": 1.5, "all methods": {"on_each_member's_sign": {"agree": 7, "disagree": 0}, "on_each_pair's_order": {"agree": 21, "disagree": 0}}, "r²SCAN against r²SCAN+rVV10": {"on_each_member's_sign": {"agree": 7, "disagree": 0}, "on_each_pair's_order": {"agree": 21, "disagree": 0}, "mean_difference": -2.71, "mean_absolute_difference_as_percent_of_the_mean_size": 1.2, "mean_absolute_difference_in_changes_between_members_as_percent_of_their_mean_size": 2.9}, "PBEsol against r²SCAN+rVV10": {"on_each_member's_sign": {"agree": 7, "disagree": 0}, "on_each_pair's_order": {"agree": 21, "disagree": 0}, "mean_difference": -14.4, "mean_absolute_difference_as_percent_of_the_mean_size": 6.4, "mean_absolute_difference_in_changes_between_members_as_percent_of_their_mean_size": 2.9}, "LDA against r²SCAN+rVV10": {"on_each_member's_sign": {"agree": 7, "disagree": 0}, "on_each_pair's_order": {"agree": 21, "disagree": 0}, "mean_difference": -0.429, "mean_absolute_difference_as_percent_of_the_mean_size": 0.7, "mean_absolute_difference_in_changes_between_members_as_percent_of_their_mean_size": 7.3}}}]}